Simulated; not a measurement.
{"formula": "C30H16CuN6O2", "space_group": "P-1", "property": "Bader charges", "method": {"name": "r²SCAN+rVV10, with Bader's analysis of the density", "program": "our DFT code", "known_error": "In our tests on over 100 crystals, our DFT code's and VASP's mean charges of an element differed by 0.01 e in the median, and by about 0.3 e at most, in perchlorates, where our DFT code's match a calculation with all the electrons."}, "notes": ["Sites are numbered by element in the order of the structure's list, and are given only where an element's atoms differ by 0.05 e or more.", "A Bader charge is not an oxidation state: in a salt it's usually smaller, and in an alloy it also counts how the atoms share the space.", "Our own script averages the atoms' charges, and gives any maximum of the density on a bond between two like atoms of a non-metal or metalloid to those atoms.", "The remaining notes are on the crystal's structure and ground state.", "r²SCAN binds monovalent Cu in oxides too weakly against divalent Cu and the metal, by about 0.1 eV for each Cu atom in our test against measurement. So it makes Cu₂O unstable against CuO and Cu, though the real one is stable.", "Without a U, the gap in r²SCAN+rVV10 of a compound with moments on an open d shell can be several times too narrow.", "r²SCAN+rVV10 can choose the wrong magnetic order, or give one to a crystal that really has none."], "caution": "The crystal's structure or ground state is in some doubt; see the notes after the results.", "structure": {"cell": {"a": 6.954, "b": 7.408, "c": 11.663, "alpha": 82.3, "beta": 86.92, "gamma": 68.26}, "sites": [["Cu", "1a", 0, 0, 0], ["C", "2i", 0.0458, 0.7635, 0.6138], ["C", "2i", 0.0996, 0.9055, 0.342], ["C", "2i", 0.1276, 0.0589, 0.3901], ["C", "2i", 0.1505, 0.2187, 0.1106], ["C", "2i", 0.1852, 0.3638, 0.1622], ["C", "2i", 0.3148, 0.0312, 0.1167], ["C", "2i", 0.3148, 0.0309, 0.443], ["C", "2i", 0.3407, 0.1855, 0.4941], ["C", "2i", 0.3496, 0.2034, 0.825], ["C", "2i", 0.3733, 0.3226, 0.2174], ["C", "2i", 0.3952, 0.3395, 0.8764], ["C", "2i", 0.4129, 0.7154, 0.0696], ["C", "2i", 0.4685, 0.8591, 0.7766], ["C", "2i", 0.4813, 0.8447, 0.4505], ["C", "2i", 0.4956, 0.0105, 0.8276], ["O", "2i", 0.0192, 0.7593, 0.9418], ["N", "2i", 0.0767, 0.7777, 0.3042], ["N", "2i", 0.1926, 0.6219, 0.6146], ["N", "2i", 0.2736, 0.895, 0.0665], ["H", "2i", 0.0661, 0.5085, 0.1592], ["H", "2i", 0.2164, 0.3278, 0.4891], ["H", "2i", 0.2036, 0.2429, 0.781], ["H", "2i", 0.2854, 0.4886, 0.8755], ["H", "2i", 0.3255, 0.8872, 0.7322], ["H", "2i", 0.3673, 0.6143, 0.0292], ["H", "2i", 0.3933, 0.4374, 0.2584], ["H", "2i", 0.4649, 0.7253, 0.4126]], "relaxed_in": "r²SCAN+rVV10", "starting_structure": "a measured one from the Crystallography Open Database"}, "values": {"mean_charges_e": {"Cu": 1.12, "C": 0.25, "O": -1.18, "N": -1.28, "H": 0.1}, "charges_of_unlike_sites_e": {"C1": 0.94, "C2": 0.93, "C3": 0.19, "C4": 0.73, "C5": -0.03, "C6": 0.46, "C7": 0.04, "C8": 0.0, "C9": -0.04, "C10": -0.04, "C11": -0.02, "C12": 0.56, "C13": -0.03, "C14": 0.0, "C15": 0.0, "N1": -1.25, "N2": -1.24, "N3": -1.34, "H1": 0.08, "H2": 0.1, "H3": 0.12, "H4": 0.12, "H5": 0.06, "H6": 0.11, "H7": 0.08, "H8": 0.11}, "mean_basin_volumes_Å3": {"Cu": 13.6, "C": 9.6, "O": 16.2, "N": 19.4, "H": 6.1}}, "ground_state": {"method": "r²SCAN+rVV10", "program": "our DFT code", "energy_above_hull_meV_per_atom": 295, "magnetic_order": "ferromagnetic", "kind_of_order_is_decided_in_this_method": false}, "notes_on_the_results": {"notes": ["The remaining notes are on the crystal's structure and ground state.", "Its volume ends 7% smaller than in the measured structure from which it began. The calculation leaves out thermal and zero-point expansion.", "The magnetic order is undecided, since the lowest states are too close to rank with confidence."]}, "run_times": {"this_property": ["Our DFT code, r²SCAN+rVV10 single point with Bader charges (55 atoms, 96 k-points, spin-polarised): 2.1 min on 16 vCPUs (AMD EPYC)."]}}